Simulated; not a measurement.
{"film": "amorphous InGaZnO₄", "defect": "an oxygen vacancy", "method": "Plane-wave PAW DFT in VASP 6.6.1, with the potentials In_d, Ga_d_GW, Zn, O and H, at 450 eV, in a periodic amorphous cell of about 72 metal atoms, made self-consistent at the one k-point (¼, ¼, ¼). Each run begins with a rough one in PBEsol, which in a charged cell gives a BRMIX warning, as it starts from neutral atoms. Every run is a single point at a structure that r²SCAN relaxed in our DFT code, in a cell that a learned potential had quenched. A defect's structure is a minimum from a search about one site. It needn't be the lowest there, nor its charge the stable one. The cell has one defect for about 100 O, and a uniform background cancels any charge. Its O are matched to the perfect film's by the least movement, which also names any vacant site, and a distance from the defect is from the nearest of that site and its H. r²SCAN and LAK are meta-GGAs, and HSE06 is a screened hybrid. A shift is a core electron's binding energy, as XPS sees it, less its element's mean in the perfect cell. An initial-state shift has no hole, and is that of the depth of r²SCAN's 1s level, for the metals too. A shift with the hole comes from the cost in total energy of taking an electron from one atom's O 1s, In 3d, Ga 2p or Zn 2p shell and out of the cell, while the valence electrons relax, without spin, and the atoms and the other core electrons are held. That cost less the 1s level's depth is set against its mean over eight O, or two atoms of that metal, drawn at random from the perfect cell, and the difference is added to the initial-state shift. A defect's cell is aligned with the perfect one on the levels of the half of the atoms that lie furthest from the defect. The atoms described are any hydroxyl's O, the nearest metal to any H on metal and, where electrons are trapped, the nearby metal or pair of metals whose spheres gain most s electrons in r²SCAN. Beside an H, those must also match the metals that hold the electrons in our DFT code. If that leaves no O or no metal, the most changed one is added, which is that within 4 Å whose 1s level the defect moves most, up or down. In, Ga and Zn count as bonded to O within 2.65, 2.35 and 2.5 Å, and to H within 2.45, 2.2 and 2.25, and H to O within 1.3.", "film's_making": "The film is modelled by 8 cubic, periodic and stoichiometric cells of 168 atoms, with no surface and no hydrogen of their own. A learned potential cooled each from a melt, at 10 K/ps from 1,900 to 700 K, at no pressure. r²SCAN relaxed the cells to zero pressure, though a cube keeps a shear stress of about 1 GPa, and aged them: it put a vacancy (neutral, and +2) or a proton at each O, or a hydride beside each metal atom, relaxed, undid that and relaxed again, and kept any form that was over 0.04 eV lower with no O–O or metal–metal bond. A wider search can still find lower ones. A sputtered or ALD film isn't made so, and its structure may differ.", "known_errors": "An initial-state shift can have the wrong sign beside a defect: in our first 450 or so defects, r²SCAN's hole added 0.4 to 1.0 eV at a hydroxyl, and took 0.3 to 1.0 eV from a metal with trapped electrons, 0.2 ± 0.1 from a hydride's metal and 0.1 ± 0.2 from an O beside a vacancy. Beside a charged defect that was alone, with no free carriers, the shifts would be roughly 0.2 eV higher for each positive charge and lower for each negative one, which can be 100% of them, and that isn't added. The few drawn atoms leave the zero of the shifts with a hole unsure by about 0.04 eV, or 8% of a shift of 0.5 eV. In five defects' cells, a cutoff of 600 eV or four k-points moved r²SCAN's shifts by at most 0.01 eV, or 2% of their mean size. Between gases, such shifts were within about 5% of those of PySCF with all electrons, though each metal had only two or three gases. No larger cell was tried, and no second code has repeated a film.", "lab_check": "Against hydroxyls' measured O 1s shifts in eight crystalline hydroxides and oxyhydroxides, r²SCAN's were 14% (0.16 eV) off on average, mostly too small, which passes our bar of 25%. LAK's and HSE06's were 12% off. In amorphous InGaZnO₄, ZnGa₂O₄ and ZnAl₂O₄, seven separations of O 1s from a metal's line, less the same in that metal's own oxide, were 92% (0.23 eV) off in r²SCAN, which misses that bar, though the sources themselves scatter by 0.1 to 0.3 eV. The shifts of metal–metal bonds in GaSe and InSe had the right sign and were 33% too small, but are too few for a test. No shift at a vacancy or a hydride was checked.", "series": "XPS shifts: oxygen vacancies in amorphous InGaZnO₄", "cell": {"name": "cell 1, site 97", "atoms_with_no_defect": "In24 Ga24 Zn24 O96", "side_Å": 12.93, "film's_density_g/cm³": 5.84}, "charge": "+2", "metals_about_the_vacant_site_in_the_perfect_film": "InGa2Zn", "atoms_within_4_Å_of_the_defect_or_described_below,_by_their_numbers_in_this_cell,_xyz_in_Å": "the vacant site: 0.00 0.00 0.00; O 103: -0.80 -2.13 -0.06; Ga 32: 0.40 -1.73 1.47; In 6: -1.41 -0.81 -1.71; Ga 30: 2.17 -0.58 -1.18; O 104: 0.67 -1.37 -2.08; O 74: 2.55 0.66 0.17; O 128: 1.80 -2.07 0.27; Ga 45: 1.82 1.03 1.86; O 134: 0.96 -0.40 2.60; Zn 66: -1.12 2.37 1.19; O 152: -2.05 0.85 1.91; O 90: 0.88 2.55 1.46; O 142: -1.30 0.85 -2.93; O 141: -3.23 -0.35 -0.78; Zn 57: 0.80 -3.28 -0.95; O 148: -1.98 2.98 -0.38; O 80: 2.52 0.69 -2.53; Ga 28: -3.49 -0.05 1.08; O 149: 0.98 3.27 -1.35; O 146: -0.64 -2.74 2.56", "about_this_form": ["The perfect film here is a lower form of the cell, to which the search for this defect led, though the drawn atoms are the first form's."], "atoms": [{"line": "O 1s of atom 103", "is": "the most changed O within 4 Å", "neighbours_(and_how_many_O_each_metal_has)": "Ga at 1.98 Å (4 O), In at 2.13 Å (5 O), Zn at 2.16 Å (5 O), In at 2.20 Å (5 O)", "from_the_defect_Å": 2.27, "in_the_perfect_film": "Zn at 1.96 Å (5 O), In at 2.04 Å (5 O), In at 2.13 Å (6 O)", "moved_from_there_Å": 0.82, "initial-state_shift_in_r²SCAN_eV": 0.51, "of_which_the_change_from_the_perfect_film_eV": 1.14, "shift_with_the_hole_eV": {"r²SCAN": 0.35, "LAK": 0.37, "HSE06": 0.39}}, {"line": "In 3d of atom 6", "is": "the most changed metal within 4 Å", "neighbours": "O at 2.07, 2.09, 2.19, 2.20 and 2.21 Å; nearest metal In at 3.23 Å", "from_the_defect_Å": 2.36, "in_the_perfect_film": "O at 2.10, 2.13, 2.13, 2.23, 2.25 and 2.36 Å; nearest metal Ga at 3.24 Å", "moved_from_there_Å": 0.12, "initial-state_shift_in_r²SCAN_eV": 0.5, "of_which_the_change_from_the_perfect_film_eV": 0.75, "shift_with_the_hole_eV": {"r²SCAN": 0.5, "LAK": 0.5, "HSE06": 0.53}}], "other_atoms_within_4_Å": {"columns": "the atom (and its neighbours), its distance from the defect in Å, its initial-state shift in r²SCAN, and the change in that from the perfect film, in eV", "rows": ["Ga 32 (4 O) 2.30 0.57 0.43", "Ga 30 (5 O, was 6 O) 2.54 0.44 0.26", "O 104 (In2GaZn) 2.58 0.55 0.75", "O 74 (Ga3) 2.64 0.46 0.53", "O 128 (Ga3Zn) 2.75 0.52 0.35", "Ga 45 (4 O) 2.80 0.14 0.19", "O 134 (InGa2) 2.80 0.60 0.37", "Zn 66 (4 O) 2.88 0.48 0.52", "O 152 (InGaZn) 2.93 -0.01 0.27", "O 90 (InGaZn2) 3.07 0.81 0.22", "O 142 (InGaZn) 3.32 0.10 0.23", "O 141 (In3Ga) 3.34 0.09 0.26", "Zn 57 (5 O) 3.51 0.61 0.72", "O 148 (InGaZn) 3.60 -0.16 0.05", "O 80 (InGa2) 3.64 0.22 0.05", "Ga 28 (5 O) 3.65 0.22 0.16", "O 149 (InGa2) 3.67 0.53 0.02", "O 146 (InGaZn) 3.80 -0.02 0.15"]}, "initial-state_shifts_in_r²SCAN_of_the_cell's_95_O": {"mean_change_from_the_perfect_film_of_the_13_within_4_Å_eV": 0.34, "greatest_eV": {"here": 0.91, "at_the_same_sites_in_the_perfect_film": 0.89}, "number_over_+0.8_eV": {"here": 2, "at_the_same_sites_in_the_perfect_film": 1}}, "rough_addition_to_the_shifts_beside_the_defect_if_it_were_alone,_with_no_background_or_free_carriers,_as_a_point_charge_in_the_film's_calculated_static_permittivity_eV": 0.4, "mean_seconds_for_one_hole_on_16_vCPUs,_with_the_last_two_starting_from_r²SCAN's_orbitals": {"the start in PBEsol": 394, "r²SCAN": 512, "LAK": 563, "HSE06": 3514}, "run_times": ["r²SCAN ground state, with core levels and field gradients, in VASP, 2 runs (167 to 168 atoms): 572 to 913 s each on 16 vCPUs (AMD EPYC, Intel Xeon).", "single points with a core hole in r²SCAN, then LAK, then HSE06, in VASP, 2 runs (167 atoms): 4,855 to 5,113 s each on 16 vCPUs (AMD EPYC).", "LAK ground state, with core levels and field gradients, in VASP (167 atoms): 763 s on 16 vCPUs (Intel Xeon).", "HSE06 ground state, with core levels and field gradients, in VASP (167 atoms): 2,874 s on 16 vCPUs (Intel Xeon)."]}